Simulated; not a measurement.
{"formula": "Ba2(O2)F2", "space_group": "C2/m", "property": "refractive index and optical absorption", "method": {"name": "r²SCAN by independent particles, moved to HSE06's gap, without excitons, local fields, phonons or spin–orbit coupling", "program": "dft", "known_error": "In our tests on 54 crystals with direct gaps over 1.2 eV, it missed the refractive index measured below the gap by 3% on average, while Abbe numbers were about a quarter too high, and absorption near the edge was often only half the measured."}, "notes": ["Coordinates of k are in the reciprocal axes of the conventional cell.", "The remaining notes are on the crystal's structure and ground state.", "The gap in r²SCAN is typically 20 to 30% too narrow, by our tests."], "caution": "The crystal's structure or ground state is in some doubt; see the notes after the results.", "values": {"refractive_index_at_long_wavelengths": 1.63, "electronic_permittivity": 2.65, "refractive_index_at_589_nm": 1.64, "refractive_index_at_589_nm_by_polarisation": {"at 33° from c": 1.6, "at 37° from a": 1.65, "along b": 1.68}, "birefringence_at_long_wavelengths": 0.074, "birefringence_at_589_nm": 0.075, "abbe_number": 61, "onset_of_direct_absorption_at_1_per_μm_eV": 4.99, "onset_above_band_gap_eV": 0.1, "onset_of_direct_absorption_at_10_per_μm_eV": 6.51, "direct_absorption_at_589_nm_per_μm": 0, "efficiency_of_an_ideal_solar_cell_0.5_μm_thick_by_direct_absorption_percent": 0.0}, "structure": {"cell": {"a": 6.903, "b": 4.712, "c": 6.966, "beta": 93.76}, "sites": [["Ba", "4i", 0.1976, 0, 0.7599], ["O", "4g", 0, 0.342, 0], ["F", "4i", 0.1824, 0, 0.3742]], "relaxed_in": "r²SCAN", "starting_structure": "a calculated one from the Open Quantum Materials Database"}, "ground_state": {"method": "r²SCAN", "program": "dft", "energy_above_hull_meV_per_atom": 43, "magnetic_order": "none"}, "notes_on_the_results": {"notes": ["Every transition is moved up by 1.44 eV, which makes the least direct gap 4.90 eV, as in HSE06. That is also its band gap, to within 0.02 eV.", "The transition across r²SCAN's least direct gap, at a point near k = (0, 0.56, 0), is weak: its Kane energy 2|p|²/m is 0.06 eV, as a mean over polarisations. No transition at that point up to 3.0 eV higher has a mean Kane energy of 1 eV.", "Some polarisation reaches 1 per μm at 4.92 eV, and at 5.92 eV all of them do, a spread of 1.00 eV. The first polarisation lies at 40° from c and the last along b, 90° apart.", "Up to 12 eV, the mean ε₂, smoothed, has peaks of 0.52 at 6.6 eV, 0.75 at 7.8 eV, 1.8 at 8.8 eV and 3.4 at 10.1 eV.", "The onsets share the error of HSE06's gap. In our tests on crystals other than halides to which it gave 4 to 6 eV, HSE06 missed 14 measured band gaps by 0.4 eV on average, nearly always too narrow, and 28 edges of absorption by as much, either way.", "The remaining notes are on the crystal's structure and ground state.", "Another structure of this formula, one from OQMD in space group C2/m too but with its atoms arranged differently, lies 25 meV per atom below the crystal."]}, "run_times": {"this_property": ["HSE06 single point with band energies (6 atoms, 48 k-points, bands at 6 k-points): 10 s on 16 vCPUs (AMD EPYC).", "r²SCAN single point with independent-particle optics, 2 runs (6 atoms, 147 k-points): 9 s (1 k-point for the optics, 22 empty bands) and 4.3 min (33 empty bands) on 4 vCPUs (AMD EPYC).", "Together these used 21 vCPU-minutes."]}}